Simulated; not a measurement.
{"formula": "C12H11NO6", "space_group": "P-1", "property": "relaxed structure and formation energy", "method": {"name": "r²SCAN+rVV10", "program": "dft", "known_error": "On molecular and organic crystals with hydrogen in our tests, none with a Hubbard U, it put 14 formation energies 0.1 eV per atom below their measured enthalpies, and made volumes 5% too small, on average. Its competing phases and elements may have used any of our builds. Put on one zero, their energies agreed within 0.13 meV per atom in nine of ten, but about one magnetic run in fifty ended in another state."}, "notes": ["The hull is built from a list of measured and predicted phases of these elements, in the same method. Most of those were relaxed by a learned potential and then loosely by DFT, which in a few left the potential's cell as it was.", "The formation energy leaves out zero-point energy, which matters with so much hydrogen.", "The cohesive energy is relative to free atoms, and not to free molecules.", "An organic compound can lie far above the hull and still keep, since its bonds change only over high barriers.", "The groups are judged by their atoms' distances, and leave out bonds to metals.", "A label such as C1 counts that element's sites, in the structure's order.", "The formation energy is relative to graphite, H₂ molecules, O₂ molecules and N₂ molecules.", "Our list of phases has no other structure of this formula, so none was compared.", "In a crystal of molecules, the gap in r²SCAN+rVV10 was typically 35 to 45% narrower than by G₀W₀ in our tests."], "structure": {"cell": {"a": 7.671, "b": 7.648, "c": 10.717, "alpha": 88.02, "beta": 85.86, "gamma": 63.14}, "sites": [["C", "2i", 0.0454, 0.2109, 0.0076], ["C", "2i", 0.0533, 0.1559, 0.8826], ["C", "2i", 0.0967, 0.7374, 0.1936], ["C", "2i", 0.1029, 0.2131, 0.2994], ["C", "2i", 0.1191, 0.6218, 0.9457], ["C", "2i", 0.1527, 0.7502, 0.5497], ["C", "2i", 0.2135, 0.0887, 0.0772], ["C", "2i", 0.2432, 0.0824, 0.1998], ["C", "2i", 0.2555, 0.5716, 0.1447], ["C", "2i", 0.2691, 0.5117, 0.022], ["C", "2i", 0.3784, 0.2114, 0.5856], ["C", "2i", 0.4332, 0.9302, 0.2407], ["H", "2i", 0.0925, 0.6726, 0.4976], ["H", "2i", 0.0911, 0.7795, 0.2894], ["H", "2i", 0.1291, 0.5709, 0.8511], ["H", "2i", 0.1796, 0.027, 0.8461], ["H", "2i", 0.1761, 0.8577, 0.4914], ["H", "2i", 0.2765, 0.1476, 0.5882], ["H", "2i", 0.2896, 0.6472, 0.588], ["H", "2i", 0.3359, 0.9803, 0.0207], ["H", "2i", 0.3156, 0.3446, 0.641], ["H", "2i", 0.3925, 0.3794, 0.9875], ["H", "2i", 0.4143, 0.2394, 0.4895], ["O", "2i", 0.0157, 0.8596, 0.6518], ["O", "2i", 0.1019, 0.3631, 0.3331], ["O", "2i", 0.4135, 0.5288, 0.326], ["O", "2i", 0.4347, 0.1821, 0.8291], ["O", "2i", 0.4405, 0.9295, 0.365], ["O", "2i", 0.4708, 0.7109, 0.8065], ["N", "2i", 0.41, 0.4551, 0.2267]], "relaxed_in": "r²SCAN+rVV10", "before_relaxation": {"source": "a measured one from the Crystallography Open Database", "space_group": "P-1", "cell": {"a": 7.769, "b": 7.865, "c": 10.811, "alpha": 87.61, "beta": 85.41, "gamma": 62.43}, "sites": [["C", "2i", 0.0446, 0.2109, 0.0077], ["C", "2i", 0.0498, 0.1563, 0.8848], ["C", "2i", 0.0991, 0.7351, 0.1908], ["C", "2i", 0.1008, 0.2088, 0.2968], ["C", "2i", 0.1154, 0.6216, 0.9462], ["C", "2i", 0.1508, 0.7572, 0.5527], ["C", "2i", 0.2132, 0.0871, 0.0766], ["C", "2i", 0.242, 0.0807, 0.1981], ["C", "2i", 0.2534, 0.5689, 0.1426], ["C", "2i", 0.2647, 0.51, 0.0216], ["C", "2i", 0.383, 0.2116, 0.5892], ["C", "2i", 0.4312, 0.9296, 0.2394], ["H", "2i", 0.0869, 0.6925, 0.4998], ["H", "2i", 0.0953, 0.7786, 0.2852], ["H", "2i", 0.1233, 0.5702, 0.8535], ["H", "2i", 0.1726, 0.0267, 0.849], ["H", "2i", 0.1796, 0.8604, 0.5006], ["H", "2i", 0.2743, 0.1659, 0.6097], ["H", "2i", 0.2798, 0.652, 0.5917], ["H", "2i", 0.3332, 0.9811, 0.0208], ["H", "2i", 0.3431, 0.3478, 0.6288], ["H", "2i", 0.3851, 0.3765, 0.9887], ["H", "2i", 0.4143, 0.2135, 0.4915], ["O", "2i", 0.0128, 0.865, 0.653], ["O", "2i", 0.0938, 0.3577, 0.3282], ["O", "2i", 0.411, 0.5187, 0.3227], ["O", "2i", 0.4374, 0.1814, 0.8292], ["O", "2i", 0.4376, 0.93, 0.3626], ["O", "2i", 0.4764, 0.713, 0.8101], ["N", "2i", 0.4067, 0.4497, 0.2239]]}}, "values": {"formation_energy_eV_per_atom": -0.286, "energy_above_hull_meV_per_atom": 356, "cohesive_energy_eV_per_atom": 4.96, "band_gap_eV": 2.43, "gap_is_direct": true, "least_direct_gap_eV": 2.43, "density_g_per_cm3": 1.57, "volume_Å3_per_atom": 9.32, "magnetic_order": "none", "covalent_groups_of_non_metals_per_formula_unit": {"C12H11NO6": 1}, "dimensions_of_bonding": 0, "is_polar": false, "nearest_neighbours_Å": {"C–H": 1.08, "C–O": 1.21, "O–N": 1.23, "C–C": 1.35}, "neighbours": {"C1 and C8": "3 C at 1.35 to 1.49 Å", "C2, C3, C5, C7 and C10": "1 H at 1.08 to 1.09 Å and 2 C at 1.35 to 1.45 Å (C–C–C 118 to 131°)", "C4 and C12": "2 O at 1.21 to 1.34 Å (124 to 125° apart) and 1 C at 1.48 to 1.49 Å", "C6 and C11": "3 H at 1.09 Å and 1 O at 1.44 to 1.45 Å", "C9": "2 C at 1.39 Å and 1 N at 1.45 Å", "H1, H2, H3, H4, H5, H6, H7, H8, H9, H10 and H11": "1 C at 1.08 to 1.09 Å", "O1 and O5": "2 C at 1.33 to 1.45 Å (116 to 117° apart)", "O2 and O4": "1 C at 1.21 Å", "O3 and O6": "1 N at 1.23 Å", "N": "2 O at 1.23 Å (124° apart) and 1 C at 1.45 Å"}, "lowest_mixture_of_other_formulas": [{"formula": "C", "share_of_atoms": 0.367}, {"formula": "NH4HCO3", "space_group": "Pccn", "share_of_atoms": 0.333, "formation_energy_eV_per_atom": -0.965, "structure_is_from": "the Materials Project"}, {"formula": "H2O", "space_group": "R-3", "share_of_atoms": 0.3, "formation_energy_eV_per_atom": -1.067, "structure_is_from": "the Materials Project"}], "energy_above_that_mixture_meV_per_atom": 356}, "measured": ["Measured at 9 K: a = 7.769 Å, b = 7.865 Å, c = 10.811 Å, α = 87.61°, β = 85.41° and γ = 62.43° (Grabowsky et al., Organic & Biomolecular Chemistry, 2008; COD 7150907). The relaxed volume is 4.2% smaller. In the measured cell, the relaxed fractional coordinates put every atom but H within 0.11 Å of its measured place, and every H within 0.28 Å. A measured place of H is often rough, above all where it was found with X-rays, which hardly see H and put it too near the atom that it is bonded to."], "notes_on_the_results": {"notes": ["DFT reaches this structure both by itself and after a learned potential has taken the relaxation's first steps. No distortion of lower symmetry was looked for, except any that an order of spins or orbitals brings, so the crystal may be unstable against one.", "The strongest bonds, judged by their lengths, form separate C₁₂H₁₁O₆N groups, and the shortest contact between those is H–O at 2.22 Å. Between atoms other than H it is O–N at 2.90 Å.", "No moments survive from a start with parallel spins.", "The band gap is direct, at Γ."]}, "run_times": {"relaxation_and_ground_state": ["The learned potential PET-MAD, first guess at the structure, which DFT may not use (60 atoms): 42 s on 4 vCPUs (Intel Xeon).", "r²SCAN+rVV10 single point, 2 runs (60 atoms, 18 k-points, spin-polarised): 12 to 13 s each on 16 vCPUs (AMD EPYC).", "r²SCAN+rVV10 relaxation, 4 runs (60 atoms): from 8 s (18 k-points, 2 steps) to 31 s (18 k-points, 17 steps) on 16 vCPUs (AMD EPYC), summing to 81 s.", "r²SCAN+rVV10 single point with band energies, 2 runs (60 atoms, 18 k-points): 8 s (bands at 15 k-points) and 21 s (bands at 87 k-points) on 16 vCPUs (AMD EPYC).", "Together these used 39 vCPU-minutes."]}}